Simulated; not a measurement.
{"material": "amorphous SiO₂/largely crystalline HfO₂ with an oxide layer of 50% Mg and 50% Nb", "family": "dipole layers between amorphous silica and largely crystalline hafnia", "design": {"dopant": "Nb", "codopant": "Mg", "share": 50}, "added_cations_1e14_per_cm2": {"Mg": 3.63, "Nb": 3.63}, "method": "Learned potentials made this structure. NEP89 quenched the two films, and PET-MAD relaxed them, and then, with every mass set to 25 u, melted the middle of the stack at 5000 K, held it at 3200 K for 4.5 ps, cooled it to 1400 K in 9 ps and then to 100 K, and relaxed it. r²SCAN at 500 eV (PAW, Γ point, dipole correction) then relaxed it for up to 12 steps, towards 0.12 eV/Å. Atoms tagged 0 stayed where the potentials put them, and those tagged 2 moved as one body. The undoped stacks' and crystalline oxides' values were calculated beforehand in the DFT code, with the same PAW files. A threshold shift is the vacuum step of a blank, which is the same stack with a layer of HfO₂, less this stack's.", "check_against_measurements": "This method missed its check: for six elements, differences between mean shifts were 0.32 V off, where 0.25 was allowed and predicting no change gives 0.44. That supports a large change's direction, and not its size. The other quantities are unchecked. No measured shift was compared for Nb.", "limits": "There is no silicon channel, gate metal or fixed charge, and the layer was put at the interface by hand. The potentials have no explicit long-range electrostatics. PET-MAD's energies favour large dipoles more than r²SCAN's do, so it probably exaggerates differences between layers. The slab's free faces can set its gap. The melt's height is fixed by an assumed volume for each oxide, which the added thickness mostly repeats.", "note": "This is one small glass. Its step scatters from glass to glass by 0.6 to 1.2 V, depending on the layer, so only the mean of many is a prediction. A state's shares are as the DFT code divides it among the atoms, and another division would give other shares.", "zero_of_the_shifts": "The blank only adds HfO₂ to HfO₂, which should shift nothing, yet its vacuum step lies 0.26 ± 0.05 V from that of the stack with no layer, for an unknown cause. So the zero of these shifts is unsure by about that much, and those from the blank were mostly more negative than the measured ones. This layer's mean shift is negative from the blank and positive from the stack with no layer, so the calculation doesn't show which way it moves a threshold.", "threshold_shift_of_all_cells_V": {"mean": -0.062, "standard_error": 0.082, "cells": 128, "mean_from_the_stack_with_no_layer": 0.203}, "r2SCAN": {"vacuum_step_hafnia_less_silica_eV": -1.969, "slab_gap_eV": 2.78, "highest_filled_state_shares": {"O": 0.95, "Si": 0.03, "Hf": 0.0, "Mg": 0.01, "Nb": 0.0}, "lowest_empty_state_shares": {"O": 0.31, "Si": 0.0, "Hf": 0.07, "Mg": 0.0, "Nb": 0.61}, "threshold_shift_V": 0.42, "largest_force_left_eV_per_angstrom": 0.174, "dopants": {"Mg": {"effective_coordination_number": 3.97, "oxygen_bond_angstrom": 2.014, "share_of_its_oxygens_on_Si": 0.29, "share_of_its_oxygens_on_Hf": 0.5}, "Nb": {"effective_coordination_number": 4.64, "oxygen_bond_angstrom": 1.908, "share_of_its_oxygens_on_Si": 0.21, "share_of_its_oxygens_on_Hf": 0.58}}, "Si_O_Si_bridges": 43, "oxygens_on_one_Si": 10, "O_O_bonds": 0}, "structure_from_the_learned_potentials": {"cell_angstrom": [10.5, 10.5, 29.0], "elements": "O O Si O O O O O O O Si O O O Si Si O O Si Si O O Si Si O O Si O Si Si O Si Si Si Si Si O Si Si O Si O Si O O O O O Si O O O O O O Si O O O O O O O Si O O Si O O O O O Hf O O Hf O O O O O Hf Hf Hf O Hf O O O O Hf O O O Hf O O Hf Hf O O O O O O O Hf O O O Hf Hf Hf O O O O O O O O Hf O O O Hf Hf Hf O Hf O Hf O O Hf O O O O Hf Hf Hf O O O Mg O O Mg O O Nb O O O Nb Nb O O O O O Mg Nb Mg O", "tags": "0101110100101101000010010111110001110000000001010000111101111101111110002112122122111122222122111122112112122111211221212211211212222112112212211111111111111111111111", "positions_angstrom": [[8.918, 8.432, 8.432], [3.545, 0.46, 12.263], [9.775, 1.052, 7.198], [8.11, 10.162, 10.167], [9.57, 8.05, 11.11], [5.766, 0.423, 11.075], [4.837, 8.443, 8.03], [9.938, 6.57, 13.547], [6.283, 1.078, 8.646], [0.777, 1.049, 6.611], [6.223, 7.828, 11.851], [5.702, 6.305, 5.601], [0.717, 1.079, 11.564], [4.732, 6.436, 9.946], [7.134, 6.383, 6.474], [0.321, 2.416, 12.578], [3.78, 4.45, 5.346], [2.109, 9.531, 5.486], [1.842, 8.138, 6.327], [5.511, 2.351, 8.0], [6.984, 8.28, 13.21], [2.535, 3.349, 7.3], [4.111, 5.93, 5.997], [8.552, 3.493, 10.503], [6.579, 3.515, 7.777], [1.01, 8.636, 12.777], [0.385, 1.612, 10.013], [3.239, 5.485, 11.947], [0.135, 7.419, 12.252], [8.507, 8.585, 10.025], [4.159, 5.885, 7.621], [8.142, 3.76, 7.499], [2.794, 3.078, 8.869], [1.155, 3.244, 15.176], [1.83, 4.94, 11.303], [9.361, 5.525, 14.696], [8.94, 2.442, 6.899], [2.239, 0.499, 6.184], [9.228, 8.556, 6.841], [8.087, 7.658, 6.072], [5.133, 6.892, 8.464], [8.111, 5.044, 6.474], [3.501, 2.99, 6.035], [4.367, 2.756, 9.069], [4.866, 2.257, 6.526], [10.107, 2.937, 10.578], [2.849, 6.98, 5.678], [5.388, 4.054, 11.365], [3.508, 9.333, 8.359], [3.264, 0.193, 7.465], [6.653, 6.576, 8.016], [2.259, 8.384, 7.896], [7.088, 7.884, 10.486], [0.859, 6.229, 11.335], [1.218, 3.771, 12.242], [4.366, 10.107, 11.215], [0.204, 7.961, 6.384], [2.3, 4.337, 9.826], [7.614, 2.185, 10.547], [5.807, 6.31, 12.195], [4.848, 8.655, 11.751], [9.04, 0.875, 15.993], [8.663, 4.085, 9.01], [6.981, 0.806, 10.092], [3.514, 9.822, 9.872], [3.552, 7.569, 14.307], [4.706, 5.493, 11.267], [1.822, 1.865, 9.332], [8.058, 4.507, 11.608], [9.102, 10.183, 6.589], [2.8, 1.732, 5.253], [9.939, 0.973, 8.818], [10.485, 7.972, 23.32], [5.191, 10.125, 19.993], [4.07, 7.402, 18.964], [6.985, 2.724, 23.323], [1.857, 5.098, 20.143], [1.738, 4.017, 23.694], [3.485, 1.249, 21.933], [2.476, 7.05, 16.593], [10.484, 9.223, 21.737], [3.485, 2.722, 23.321], [3.683, 5.762, 15.04], [10.392, 9.22, 19.56], [6.777, 2.422, 17.945], [8.766, 6.481, 18.111], [8.735, 1.578, 23.747], [3.485, 6.5, 21.935], [6.986, 6.499, 21.934], [8.734, 9.267, 23.695], [8.736, 5.386, 22.222], [8.741, 10.411, 20.108], [10.486, 6.501, 21.931], [1.734, 1.576, 23.745], [1.848, 1.267, 18.031], [10.483, 0.224, 18.057], [5.33, 8.741, 16.047], [10.484, 4.004, 19.667], [3.485, 7.973, 23.322], [5.235, 1.576, 23.746], [1.73, 10.465, 20.038], [7.006, 10.372, 18.094], [10.485, 1.25, 21.934], [3.531, 4.964, 18.155], [1.583, 2.671, 19.449], [5.236, 6.826, 23.747], [3.274, 8.917, 15.71], [6.984, 9.222, 21.738], [10.484, 3.974, 21.74], [6.597, 0.258, 14.524], [7.189, 9.121, 19.62], [5.377, 1.149, 18.484], [6.986, 7.972, 23.322], [9.958, 8.312, 17.668], [9.0, 2.737, 19.226], [5.231, 4.017, 23.695], [8.732, 4.019, 23.697], [8.841, 7.867, 19.775], [6.985, 1.25, 21.935], [0.123, 5.49, 18.257], [8.738, 6.826, 23.747], [5.235, 0.136, 22.222], [8.513, 8.791, 15.518], [3.682, 2.187, 18.079], [3.485, 3.973, 21.737], [3.528, 3.633, 19.63], [7.123, 3.682, 19.553], [1.734, 0.137, 22.219], [5.304, 5.037, 19.992], [5.235, 5.387, 22.222], [5.234, 9.267, 23.695], [8.734, 0.138, 22.222], [6.985, 3.972, 21.739], [1.573, 7.96, 19.488], [3.296, 9.134, 19.619], [1.733, 9.267, 23.693], [3.267, 10.11, 17.834], [8.731, 5.141, 20.08], [3.485, 9.221, 21.737], [10.485, 2.723, 23.323], [2.021, 6.342, 18.349], [1.734, 5.387, 22.222], [1.734, 6.826, 23.747], [6.4, 2.482, 13.506], [7.122, 5.101, 18.108], [1.89, 10.358, 13.218], [5.32, 2.47, 20.005], [6.75, 7.542, 18.385], [8.094, 1.652, 14.321], [7.928, 4.909, 14.201], [5.107, 4.79, 14.08], [5.4, 6.132, 18.236], [1.139, 9.638, 15.574], [9.307, 2.305, 13.027], [3.515, 0.074, 14.761], [6.576, 4.239, 13.01], [6.766, 9.013, 14.932], [9.012, 6.19, 16.158], [1.162, 2.397, 16.582], [10.346, 4.222, 14.996], [1.17, 2.041, 13.999], [2.425, 4.234, 15.136], [8.491, 1.313, 17.932], [9.988, 9.75, 16.32], [4.851, 1.084, 13.69], [5.118, 6.035, 16.463]]}, "structure_after_r2SCAN": {"cell_angstrom": [10.5, 10.5, 29.0], "elements": "O O Si O O O O O O O Si O O O Si Si O O Si Si O O Si Si O O Si O Si Si O Si Si Si Si Si O Si Si O Si O Si O O O O O Si O O O O O O Si O O O O O O O Si O O Si O O O O O Hf O O Hf O O O O O Hf Hf Hf O Hf O O O O Hf O O O Hf O O Hf Hf O O O O O O O Hf O O O Hf Hf Hf O O O O O O O O Hf O O O Hf Hf Hf O Hf O Hf O O Hf O O O O Hf Hf Hf O O O Mg O O Mg O O Nb O O O Nb Nb O O O O O Mg Nb Mg O", "tags": "0101110100101101000010010111110001110000000001010000111101111101111110002112122122111122222122111122112112122111211221212211211212222112112212211111111111111111111111", "positions_angstrom": [[8.918, 8.432, 8.432], [3.597, 0.288, 12.4], [9.775, 1.052, 7.198], [8.037, 10.128, 10.195], [9.593, 8.02, 11.02], [5.726, 0.54, 11.126], [4.837, 8.443, 8.03], [10.058, 6.428, 13.314], [6.283, 1.078, 8.646], [0.777, 1.049, 6.611], [6.306, 7.824, 11.796], [5.702, 6.305, 5.601], [0.81, 1.082, 11.538], [4.769, 6.413, 9.947], [7.134, 6.383, 6.474], [0.507, 2.462, 12.554], [3.78, 4.45, 5.346], [2.109, 9.531, 5.486], [1.842, 8.138, 6.327], [5.511, 2.351, 8.0], [7.137, 8.406, 13.054], [2.535, 3.349, 7.3], [4.111, 5.93, 5.997], [8.625, 3.48, 10.487], [6.579, 3.515, 7.777], [1.045, 8.55, 12.621], [0.411, 1.607, 9.984], [3.345, 5.486, 11.955], [0.182, 7.35, 12.074], [8.496, 8.568, 9.99], [4.159, 5.885, 7.621], [8.142, 3.76, 7.499], [2.794, 3.078, 8.869], [1.457, 3.367, 15.046], [1.949, 4.981, 11.234], [9.563, 5.46, 14.536], [8.94, 2.442, 6.899], [2.239, 0.499, 6.184], [9.228, 8.556, 6.841], [8.087, 7.658, 6.072], [5.133, 6.892, 8.464], [8.111, 5.044, 6.474], [3.501, 2.99, 6.035], [4.367, 2.756, 9.069], [4.866, 2.257, 6.526], [10.183, 2.948, 10.519], [2.849, 6.98, 5.678], [5.516, 4.053, 11.324], [3.508, 9.333, 8.359], [3.264, 0.193, 7.465], [6.653, 6.576, 8.016], [2.259, 8.384, 7.896], [7.134, 7.781, 10.412], [0.981, 6.254, 11.131], [1.316, 3.827, 12.155], [4.387, 10.087, 11.214], [0.204, 7.961, 6.384], [2.38, 4.364, 9.783], [7.682, 2.171, 10.56], [5.889, 6.325, 12.217], [4.951, 8.636, 11.581], [9.642, 0.837, 15.773], [8.663, 4.085, 9.01], [6.968, 0.83, 10.106], [3.512, 9.868, 9.871], [4.023, 7.777, 14.055], [4.824, 5.482, 11.266], [1.847, 1.855, 9.322], [8.191, 4.534, 11.578], [9.102, 10.183, 6.589], [2.8, 1.732, 5.253], [9.939, 0.973, 8.818], [11.159, 7.909, 22.952], [5.844, 10.084, 19.579], [4.682, 7.315, 18.641], [7.659, 2.661, 22.954], [2.527, 5.029, 19.785], [2.412, 3.954, 23.326], [4.159, 1.186, 21.564], [3.02, 7.123, 16.33], [11.157, 9.16, 21.368], [4.159, 2.66, 22.952], [3.971, 5.947, 14.772], [11.067, 9.182, 19.198], [7.508, 2.34, 17.553], [9.362, 6.433, 17.886], [9.409, 1.515, 23.378], [4.159, 6.437, 21.566], [7.66, 6.436, 21.566], [9.407, 9.204, 23.326], [9.409, 5.324, 21.853], [9.397, 10.384, 19.726], [11.16, 6.438, 21.562], [2.408, 1.513, 23.376], [2.463, 1.252, 17.692], [11.157, 0.174, 17.71], [5.845, 8.764, 15.964], [11.167, 3.933, 19.291], [4.159, 7.91, 22.953], [5.908, 1.514, 23.378], [2.38, 10.412, 19.714], [7.696, 10.268, 17.703], [11.158, 1.187, 21.565], [4.174, 4.881, 17.782], [2.261, 2.599, 19.171], [5.91, 6.764, 23.378], [3.814, 9.126, 15.501], [7.658, 9.159, 21.369], [11.158, 3.911, 21.372], [7.118, 0.284, 14.551], [7.834, 9.068, 19.263], [6.079, 1.098, 18.034], [7.66, 7.909, 22.953], [10.588, 8.298, 17.327], [9.658, 2.687, 18.943], [5.905, 3.954, 23.326], [9.405, 3.956, 23.328], [9.502, 7.84, 19.467], [7.659, 1.187, 21.566], [0.758, 5.452, 17.918], [9.411, 6.763, 23.378], [5.909, 0.073, 21.853], [9.112, 8.796, 15.134], [4.33, 2.077, 17.754], [4.159, 3.91, 21.368], [4.212, 3.556, 19.27], [7.775, 3.622, 19.178], [2.408, 0.074, 21.851], [5.934, 4.966, 19.639], [5.909, 5.324, 21.854], [5.908, 9.204, 23.326], [9.407, 0.075, 21.853], [7.658, 3.909, 21.37], [2.206, 7.887, 19.195], [3.935, 9.058, 19.27], [2.407, 9.204, 23.324], [3.664, 9.962, 17.506], [9.38, 5.095, 19.708], [4.159, 9.158, 21.369], [11.159, 2.66, 22.954], [2.656, 6.289, 18.049], [2.408, 5.324, 21.854], [2.408, 6.764, 23.378], [6.686, 2.425, 13.422], [7.706, 5.024, 17.736], [1.774, 10.266, 12.923], [6.03, 2.398, 19.59], [7.38, 7.458, 18.117], [8.418, 1.767, 14.382], [8.093, 4.842, 14.195], [5.272, 4.653, 14.002], [6.0, 6.07, 17.836], [1.699, 9.772, 15.076], [9.503, 2.36, 12.988], [4.313, 0.407, 15.039], [6.753, 4.188, 12.965], [7.257, 9.039, 14.828], [9.397, 6.264, 15.934], [1.618, 2.565, 16.469], [10.535, 4.173, 14.895], [1.44, 2.13, 13.912], [2.598, 4.495, 14.93], [9.217, 1.19, 17.738], [10.562, 9.704, 15.949], [5.159, 1.156, 13.51], [5.603, 6.138, 16.096]]}, "run_times": ["melt and quench of 2 cells with the learned potential PET-MAD, 64 runs (166 atoms): 3,460 to 5,289 s each on 4 vCPUs (AMD EPYC).", "r²SCAN relaxation, 128 runs (166 atoms): 103 to 1,461 s each on 16 vCPUs (AMD EPYC, Intel Xeon).", "HSE06 single point, 4 runs (166 atoms): 423 to 511 s each on 16 vCPUs (AMD EPYC)."]}